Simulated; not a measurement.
{"formula": "Cu3Ag", "space_group": "C2/c", "property": "relaxed structure and formation energy", "method": {"name": "r²SCAN", "program": "dft", "known_error": "On alloys and other crystals with few anions or none in our tests, it missed measured formation enthalpies by 0.05 eV per atom and volumes by 1.5% on average. Its competing phases and elements may have used any of our builds. Put on one zero, their energies agreed within 0.13 meV per atom in nine of ten, but about one magnetic run in fifty ended in another state."}, "notes": ["A learned potential took the relaxation's first steps, and DFT finished it. No distortion of lower symmetry was looked for, except any that an order of spins or orbitals brings, so the crystal may be unstable against one.", "The hull is built from a list of measured and predicted phases of these elements, in the same method. Most of those were relaxed by a learned potential and then loosely by DFT, which in a few left the potential's cell as it was.", "In our tests the cohesive energies of 22 transition metals missed by 0.4 eV per atom on average, and a compound carries its elements' errors in proportion.", "The states at the Fermi level are averaged over about 0.1 eV.", "A label such as Cu1 counts that element's sites, in the structure's order.", "The formation energy is relative to fcc Cu and fcc Ag."], "structure": {"cell": {"a": 9.139, "b": 5.283, "c": 4.598, "beta": 110.66}, "sites": [["Cu", "4e", 0, 0.1229, 0.25], ["Cu", "8f", 0.2456, 0.1184, 0.7308], ["Ag", "4e", 0, 0.6358, 0.25]], "relaxed_in": "r²SCAN", "before_relaxation": {"source": "a calculated one from the Open Quantum Materials Database", "space_group": "C2/c", "cell": {"a": 9.233, "b": 5.347, "c": 4.639, "beta": 110.52}, "sites": [["Cu", "4e", 0, 0.1212, 0.25], ["Cu", "8f", 0.2458, 0.1213, 0.7332], ["Ag", "4e", 0, 0.6342, 0.25]]}}, "values": {"formation_energy_eV_per_atom": 0.105, "energy_above_hull_meV_per_atom": 105, "cohesive_energy_eV_per_atom": 3.53, "band_gap_eV": 0.0, "states_at_fermi_level_per_eV_per_atom": 0.27, "unenhanced_sommerfeld_coefficient_mJ_per_K2_per_mol_of_atoms": 0.64, "density_g_per_cm3": 9.54, "volume_Å3_per_atom": 12.98, "magnetic_order": "none", "dimensions_of_bonding": 3, "is_polar": false, "nearest_neighbours_Å": {"Cu–Cu": 2.53, "Cu–Ag": 2.57}, "neighbours": {"Cu1": "8 Cu at 2.53 to 2.67 Å and 4 Ag (1 at 2.57, 2 at 2.63 and 1 at 2.71 Å) [cuboctahedron]", "Cu2": "9 Cu at 2.53 to 2.82 Å and 3 Ag (1 at 2.62, 1 at 2.66 and 1 at 2.68 Å) [cuboctahedron]", "Ag": "10 Cu at 2.57 to 2.71 Å and 2 Ag at 2.71 Å [cuboctahedron]"}, "lowest_mixture_of_other_formulas": [{"formula": "Cu", "share_of_atoms": 0.75}, {"formula": "Ag", "share_of_atoms": 0.25}], "energy_above_that_mixture_meV_per_atom": 105}, "notes_on_the_results": {"notes": ["Another structure of this formula, one from OQMD in space group P4/nmm, lies 47 meV per atom below the crystal. That structure has a formation energy of 0.058 eV per atom and 12.9 Å³ per atom, and is listed with 8 atoms in its primitive cell. On its own mesh of k-points, that structure's gap is zero in r²SCAN.", "No lower state came from starting with parallel spins."]}, "run_times": {"relaxation_and_ground_state": ["The learned potential PET-MAD, first guess at the structure, which DFT may not use (8 atoms): 9 s on 4 vCPUs (AMD EPYC).", "r²SCAN single point, 4 runs (8 atoms): from 15 s (105 k-points, spin-polarised) to 33 s (336 k-points, spin-polarised, light settings) on 4 vCPUs (Intel Xeon), summing to 94 s.", "r²SCAN single point (8 atoms, 900 k-points): 18 s on 16 vCPUs (Intel Xeon).", "r²SCAN relaxation, 2 runs (8 atoms): 16 s (384 k-points, 5 steps) and 25 s (900 k-points, 6 steps) on 16 vCPUs (Intel Xeon).", "r²SCAN single point with band energies (8 atoms, 448 k-points, bands at 619 k-points): 22 s on 16 vCPUs (Intel Xeon).", "Together these used 28 vCPU-minutes."]}}